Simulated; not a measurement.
{"formula": "Fe3Ni3Pt2", "space_group": "Pmmm", "property": "relaxed structure and formation energy", "method": {"name": "r²SCAN", "program": "dft", "known_error": "On magnetic metals in our tests, it missed measured formation enthalpies by 0.08 eV per atom and volumes by 2% on average. Its competing phases and elements may have used any of our builds. Put on one zero, their energies agreed within 0.13 meV per atom in nine of ten, but about one magnetic run in fifty ended in another state."}, "notes": ["A learned potential took the relaxation's first steps, and DFT finished it. No distortion of lower symmetry was looked for, except any that an order of spins or orbitals brings, so the crystal may be unstable against one.", "The values with spin–orbit coupling rest on a further run, with no atom moved and the spins started along c. All the others leave it out.", "The hull is built from a list of measured and predicted phases of these elements, in the same method. Most of those were relaxed by a learned potential and then loosely by DFT, which in a few left the potential's cell as it was.", "In our tests the cohesive energies of 22 transition metals missed by 0.4 eV per atom on average, and a compound carries its elements' errors in proportion.", "The states at the Fermi level are averaged over about 0.1 eV.", "A label such as Fe1 counts that element's sites, in the structure's order.", "The formation energy is relative to ferromagnetic bcc Fe, ferromagnetic fcc Ni and fcc Pt.", "Our list of phases has no other structure of this formula, so none was compared.", "The relaxed crystal is itself among the listed phases, one from the Materials Project.", "r²SCAN puts the magnetic metals Cr, Fe and Co too low in energy beside many of their compounds, so one that has been made can seem unstable, most of all where that element is among its competing phases. In our tests, the formation energies of CoSb, Co₂P, Zr₂Co, HfCo₂, FeGe, FeSi and Cr₃Si lay about 0.1 to 0.2 eV per atom above measured ones, but those of Pt's alloys with Cr or Fe (CrPt₃, FePt, FePt₃ and Fe₃Pt) lay about as far below.", "r²SCAN can give a metal moments that are too large, or that the real one lacks, and can choose the wrong order."], "structure": {"cell": {"a": 3.664, "b": 3.684, "c": 7.379}, "sites": [["Fe", "1a", 0, 0, 0], ["Fe", "2s", 0.5, 0, 0.2535], ["Ni", "1c", 0, 0, 0.5], ["Ni", "1f", 0.5, 0.5, 0], ["Ni", "1h", 0.5, 0.5, 0.5], ["Pt", "2r", 0, 0.5, 0.2533]], "relaxed_in": "r²SCAN", "before_relaxation": {"source": "a calculated one from the Materials Project", "space_group": "Pmmm", "cell": {"a": 3.648, "b": 3.682, "c": 7.231}, "sites": [["Fe", "1a", 0, 0, 0], ["Fe", "2s", 0.5, 0, 0.2461], ["Ni", "1c", 0, 0, 0.5], ["Ni", "1f", 0.5, 0.5, 0], ["Ni", "1h", 0.5, 0.5, 0.5], ["Pt", "2r", 0, 0.5, 0.2504]]}}, "values": {"formation_energy_eV_per_atom": -0.245, "energy_above_hull_meV_per_atom": 0, "cohesive_energy_eV_per_atom": 5.16, "band_gap_eV": 0.0, "states_at_fermi_level_per_eV_per_atom": 0.46, "unenhanced_sommerfeld_coefficient_mJ_per_K2_per_mol_of_atoms": 1.07, "density_g_per_cm3": 12.23, "volume_Å3_per_atom": 12.45, "magnetic_order": "ferromagnetic", "kind_of_order_is_decided_in_this_method": true, "net_moment_μB_per_formula_unit": 12.54, "formation_energy_with_spin_orbit_eV_per_atom": -0.24, "band_gap_with_spin_orbit_eV": 0.0, "states_at_fermi_level_with_spin_orbit_per_eV_per_atom": 0.47, "dimensions_of_bonding": 3, "is_polar": false, "nearest_neighbours_Å": {"Fe–Ni": 2.58, "Ni–Pt": 2.58}, "neighbours": {"Fe1": "4 Ni at 2.60 Å, 4 Fe at 2.62 Å and 4 Pt at 2.62 Å [cuboctahedron]", "Fe2": "6 Ni (2 at 2.58, 2 at 2.59 and 2 at 2.63 Å), 4 Pt at 2.60 Å and 2 Fe at 2.62 Å [cuboctahedron]", "Ni1": "4 Fe at 2.58 Å, 4 Pt at 2.59 Å and 4 Ni at 2.60 Å [cuboctahedron]", "Ni2": "8 Fe (4 at 2.60 and 4 at 2.63 Å) and 4 Pt at 2.62 Å [cuboctahedron]", "Ni3": "4 Pt at 2.58 Å, 4 Fe at 2.59 Å and 4 Ni at 2.60 Å [cuboctahedron]", "Pt": "6 Ni (2 at 2.58, 2 at 2.59 and 2 at 2.62 Å) and 6 Fe (4 at 2.60 and 2 at 2.62 Å) [cuboctahedron]"}, "shortest_distances_of_other_pairs_Å": {"Pt–Pt": 3.64}, "lowest_mixture_of_other_formulas": [{"formula": "FeNi2Pt", "space_group": "P4/mmm", "share_of_atoms": 0.5, "formation_energy_eV_per_atom": -0.242, "structure_is_from": "Alexandria"}, {"formula": "Fe2NiPt", "space_group": "P4/mmm", "share_of_atoms": 0.5, "formation_energy_eV_per_atom": -0.246, "structure_is_from": "Alexandria"}], "energy_above_that_mixture_meV_per_atom": -1}, "run_times": {"relaxation_and_ground_state": ["The learned potential PET-OMat, first guess at the structure, which DFT may not use (8 atoms): 10 s on 4 vCPUs (AMD EPYC).", "r²SCAN single point, 15 runs: from 8 s (8 atoms, 448 k-points, light settings) to 2.5 min (16 atoms, 462 k-points, spin-polarised) on 4 vCPUs, summing to 11 min.", "r²SCAN single point, 8 runs (spin-polarised): from 14 s to 20 s (both of those: 16 atoms, 224 k-points, light settings) on 16 vCPUs (AMD EPYC), summing to 2.2 min.", "r²SCAN relaxation, 4 runs (spin-polarised): from 9 s (8 atoms, 392 k-points, 6 steps) to 73 s (16 atoms, 462 k-points, 4 steps) on 16 vCPUs (AMD EPYC), summing to 2.6 min.", "r²SCAN relaxation (8 atoms, 392 k-points, spin-polarised, 6 steps): 60 s on 4 vCPUs (Intel Xeon Platinum 8488C).", "r²SCAN single point (8 atoms, 448 k-points, spin-polarised, light settings): 48 s on 4 vCPUs (AMD EPYC).", "r²SCAN single point with band energies (8 atoms, 900 k-points, bands at 373 k-points, spin-polarised): 15 s on 16 vCPUs (AMD EPYC).", "r²SCAN single point with density of states (8 atoms, 216 k-points, 1,728-point k-mesh for the density of states, spin-polarised): 39 s on 4 vCPUs (Intel Xeon 6975P-C).", "r²SCAN+SOC single point with density of states (8 atoms, 216 k-points, 1,728-point k-mesh for the density of states): 17 s on one H100 GPU.", "Together these used 2.2 vCPU-hours and 17 s of an H100."]}}